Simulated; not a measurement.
{"material": "amorphous SiO₂/largely crystalline HfO₂ with an oxide layer of 50% Ba and 50% Nb", "family": "dipole layers between amorphous silica and largely crystalline hafnia", "design": {"dopant": "Ba", "codopant": "Nb", "share": 50}, "added_cations_1e14_per_cm2": {"Ba": 3.63, "Nb": 3.63}, "method": "Learned potentials made this structure. NEP89 quenched the two films, and PET-MAD relaxed them, and then, with every mass set to 25 u, melted the middle of the stack at 5000 K, held it at 3200 K for 4.5 ps, cooled it to 1400 K in 9 ps and then to 100 K, and relaxed it. r²SCAN at 500 eV (PAW, Γ point, dipole correction) then relaxed it for up to 12 steps, towards 0.12 eV/Å. Atoms tagged 0 stayed where the potentials put them, and those tagged 2 moved as one body. The undoped stacks' and crystalline oxides' values were calculated beforehand in the DFT code, with the same PAW files. A threshold shift is the vacuum step of a blank, which is the same stack with a layer of HfO₂, less this stack's.", "check_against_measurements": "This method missed its check: for six elements, differences between mean shifts were 0.32 V off, where 0.25 was allowed and predicting no change gives 0.44. That supports a large change's direction, and not its size. The other quantities are unchecked. No measured shift was compared for Ba. No measured shift was compared for Nb.", "limits": "There is no silicon channel, gate metal or fixed charge, and the layer was put at the interface by hand. The potentials have no explicit long-range electrostatics. PET-MAD's energies favour large dipoles more than r²SCAN's do, so it probably exaggerates differences between layers. The slab's free faces can set its gap. The melt's height is fixed by an assumed volume for each oxide, which the added thickness mostly repeats.", "note": "This is one small glass. Its step scatters from glass to glass by 0.6 to 1.2 V, depending on the layer, so only the mean of many is a prediction. A state's shares are as the DFT code divides it among the atoms, and another division would give other shares.", "zero_of_the_shifts": "The blank only adds HfO₂ to HfO₂, which should shift nothing, yet its vacuum step lies 0.26 ± 0.05 V from that of the stack with no layer, for an unknown cause. So the zero of these shifts is unsure by about that much, and those from the blank were mostly more negative than the measured ones.", "threshold_shift_of_all_cells_V": {"mean": -0.804, "standard_error": 0.074, "cells": 128, "mean_from_the_stack_with_no_layer": -0.539}, "r2SCAN": {"vacuum_step_hafnia_less_silica_eV": -0.65, "slab_gap_eV": 3.551, "highest_filled_state_shares": {"O": 0.95, "Si": 0.0, "Hf": 0.05, "Nb": 0.0, "Ba": 0.0}, "lowest_empty_state_shares": {"O": 0.32, "Si": 0.02, "Hf": 0.03, "Nb": 0.62, "Ba": 0.01}, "threshold_shift_V": -1.294, "largest_force_left_eV_per_angstrom": 0.103, "dopants": {"Ba": {"effective_coordination_number": 6.75, "oxygen_bond_angstrom": 2.775, "share_of_its_oxygens_on_Si": 0.62, "share_of_its_oxygens_on_Hf": 0.38}, "Nb": {"effective_coordination_number": 5.13, "oxygen_bond_angstrom": 1.944, "share_of_its_oxygens_on_Si": 0.4, "share_of_its_oxygens_on_Hf": 0.5}}, "Si_O_Si_bridges": 42, "oxygens_on_one_Si": 12, "O_O_bonds": 0}, "structure_from_the_learned_potentials": {"cell_angstrom": [10.5, 10.5, 30.0], "elements": "O O O O O Si Si O Si Si Si Si O O O O O O Si O O O Si O Si Si O Si Si O O O O O O Si O O O O Si O O O O Si Si Si O O O Si Si Si O O O O O O O Si O O O Si O O Si Si O O Hf Hf O Hf Hf O Hf O O O O O Hf O O O O Hf O O Hf Hf Hf Hf Hf O Hf O O Hf Hf O O O O O O O O Hf O O Hf O Hf O O O O O Hf O O Hf O O O O O Hf O O O O Hf O Hf O O O Hf O O Nb O Ba Ba O Nb O O O O Nb Nb O O O O O O Ba Ba O", "tags": "1110001010101101001111000100110001011100111010110101001111011100011100002121211222111211111221211111222121112222222222212111111221222111211212221111111111111111111111", "positions_angstrom": [[7.138, 0.652, 9.943], [1.139, 7.933, 9.86], [0.463, 9.142, 12.716], [3.056, 2.138, 5.562], [9.836, 2.84, 7.854], [6.588, 8.017, 8.811], [9.063, 0.484, 14.945], [6.633, 6.939, 7.607], [2.724, 8.194, 9.6], [5.746, 5.693, 7.119], [8.312, 3.708, 12.01], [9.728, 3.36, 6.3], [9.266, 10.012, 10.814], [5.88, 3.095, 15.364], [7.892, 8.933, 8.657], [0.345, 1.189, 12.245], [4.562, 0.267, 6.729], [6.863, 2.815, 7.794], [7.819, 6.622, 11.173], [1.651, 3.466, 11.933], [7.26, 2.467, 11.931], [6.629, 7.3, 10.277], [1.737, 2.535, 6.395], [1.404, 1.349, 7.472], [3.181, 6.99, 6.975], [0.246, 6.584, 10.083], [0.522, 5.616, 8.804], [4.098, 9.515, 7.596], [9.936, 10.266, 12.28], [5.272, 6.965, 12.875], [2.936, 9.624, 8.747], [5.341, 8.984, 8.485], [10.031, 4.957, 6.425], [9.625, 3.365, 11.129], [1.696, 6.51, 6.573], [0.462, 2.495, 11.299], [3.474, 8.118, 11.078], [3.019, 8.009, 13.702], [3.284, 7.019, 8.609], [5.412, 4.876, 8.48], [3.713, 7.227, 12.501], [0.78, 1.847, 9.861], [7.593, 5.007, 11.314], [1.871, 3.975, 7.164], [3.157, 5.68, 12.184], [6.883, 3.196, 6.2], [1.659, 5.046, 12.428], [1.846, 4.435, 15.432], [3.531, 8.483, 6.473], [3.929, 4.046, 18.831], [0.426, 2.668, 5.44], [6.626, 6.822, 13.838], [5.512, 3.273, 8.595], [0.095, 1.511, 8.427], [9.189, 6.92, 10.349], [6.61, 7.74, 15.162], [0.664, 5.88, 11.491], [1.338, 5.266, 14.0], [6.562, 4.777, 6.07], [5.104, 0.962, 11.9], [0.19, 0.621, 15.085], [8.42, 10.253, 9.449], [9.449, 0.382, 8.329], [4.343, 6.039, 6.394], [8.344, 2.953, 5.592], [6.249, 1.556, 10.979], [5.528, 2.777, 10.113], [5.142, 1.896, 17.585], [0.892, 5.282, 7.265], [4.426, 1.811, 6.353], [4.299, 2.592, 7.776], [5.72, 2.302, 5.504], [7.354, 1.769, 24.13], [0.187, 3.098, 20.466], [2.101, 0.626, 24.55], [0.273, 7.94, 20.34], [3.854, 1.776, 24.13], [3.805, 9.217, 18.814], [9.31, 0.34, 19.318], [2.098, 5.879, 24.558], [0.351, 3.029, 22.551], [9.101, 8.319, 24.499], [5.63, 6.929, 20.583], [8.127, 9.197, 18.668], [3.986, 2.893, 20.485], [5.606, 0.625, 24.553], [5.565, 4.261, 20.868], [2.027, 6.781, 20.552], [0.884, 1.344, 19.782], [7.415, 2.865, 20.388], [9.106, 1.753, 20.725], [0.349, 5.554, 22.743], [3.849, 7.029, 24.128], [2.116, 10.4, 19.081], [9.102, 9.687, 23.021], [5.621, 5.458, 19.087], [7.343, 8.107, 20.333], [8.976, 7.11, 16.838], [9.053, 5.71, 18.37], [7.412, 4.396, 19.004], [9.099, 5.877, 24.56], [0.35, 1.772, 24.131], [5.603, 9.69, 23.025], [5.741, 9.505, 20.66], [5.601, 5.881, 24.557], [2.137, 9.329, 20.885], [2.015, 0.183, 17.034], [2.088, 4.023, 20.748], [7.354, 0.304, 22.732], [5.601, 3.068, 24.505], [9.102, 3.064, 24.513], [2.1, 9.693, 23.021], [2.098, 8.32, 24.494], [0.35, 8.28, 22.541], [7.352, 7.026, 24.13], [0.35, 0.307, 22.735], [9.101, 4.436, 23.038], [7.361, 3.027, 22.552], [5.597, 8.322, 24.5], [6.934, 6.988, 18.379], [3.852, 8.281, 22.541], [9.977, 1.464, 17.649], [1.963, 5.44, 18.925], [3.771, 6.57, 18.79], [0.323, 9.38, 18.951], [5.501, 0.368, 19.016], [8.971, 6.862, 20.165], [7.356, 8.276, 22.543], [3.85, 5.554, 22.744], [3.592, 1.181, 19.568], [3.855, 0.307, 22.737], [5.601, 4.442, 23.035], [2.103, 3.067, 24.505], [7.428, 1.177, 18.992], [9.062, 4.206, 20.997], [5.976, 9.477, 17.322], [0.349, 7.028, 24.127], [3.33, 3.848, 15.02], [3.804, 7.937, 20.386], [9.1, 0.62, 24.551], [9.092, 9.406, 20.931], [7.353, 5.553, 22.744], [2.098, 4.44, 23.034], [3.853, 3.029, 22.548], [0.147, 4.275, 18.795], [7.671, 3.685, 15.211], [8.74, 3.911, 13.533], [2.799, 10.4, 12.707], [4.891, 3.702, 12.994], [8.302, 1.853, 15.29], [7.56, 8.485, 16.973], [8.617, 9.702, 15.863], [8.773, 0.035, 13.387], [0.688, 3.309, 15.489], [2.489, 2.785, 17.182], [0.94, 1.683, 16.597], [4.373, 3.37, 16.833], [1.972, 5.542, 16.617], [6.686, 5.265, 14.223], [5.236, 5.05, 17.044], [0.448, 6.726, 18.618], [5.686, 1.779, 20.609], [8.465, 4.517, 16.572], [0.06, 7.653, 14.821], [4.121, 7.713, 16.503], [7.826, 7.195, 12.718]]}, "structure_after_r2SCAN": {"cell_angstrom": [10.5, 10.5, 30.0], "elements": "O O O O O Si Si O Si Si Si Si O O O O O O Si O O O Si O Si Si O Si Si O O O O O O Si O O O O Si O O O O Si Si Si O O O Si Si Si O O O O O O O Si O O O Si O O Si Si O O Hf Hf O Hf Hf O Hf O O O O O Hf O O O O Hf O O Hf Hf Hf Hf Hf O Hf O O Hf Hf O O O O O O O O Hf O O Hf O Hf O O O O O Hf O O Hf O O O O O Hf O O O O Hf O Hf O O O Hf O O Nb O Ba Ba O Nb O O O O Nb Nb O O O O O O Ba Ba O", "tags": "1110001010101101001111000100110001011100111010110101001111011100011100002121211222111211111221211111222121112222222222212111111221222111211212221111111111111111111111", "positions_angstrom": [[7.194, 0.62, 9.974], [1.118, 7.93, 9.832], [0.532, 9.096, 12.742], [3.056, 2.138, 5.562], [9.836, 2.84, 7.854], [6.588, 8.017, 8.811], [8.923, 0.348, 14.713], [6.633, 6.939, 7.607], [2.701, 8.207, 9.586], [5.746, 5.693, 7.119], [8.278, 3.634, 11.871], [9.728, 3.36, 6.3], [9.395, 9.904, 10.723], [5.735, 2.921, 14.951], [7.892, 8.933, 8.657], [0.366, 1.125, 12.186], [4.562, 0.267, 6.729], [6.863, 2.815, 7.794], [7.8, 6.549, 11.03], [1.547, 3.495, 11.866], [7.171, 2.444, 11.925], [6.565, 7.244, 10.225], [1.737, 2.535, 6.395], [1.404, 1.349, 7.472], [3.181, 6.99, 6.975], [0.184, 6.612, 10.032], [0.522, 5.616, 8.804], [4.098, 9.515, 7.596], [9.999, 10.165, 12.215], [5.199, 6.79, 12.678], [2.936, 9.624, 8.747], [5.341, 8.984, 8.485], [10.031, 4.957, 6.425], [9.542, 3.187, 10.978], [1.696, 6.51, 6.573], [0.435, 2.437, 11.254], [3.449, 8.164, 11.048], [3.091, 7.972, 13.684], [3.284, 7.019, 8.609], [5.412, 4.876, 8.48], [3.655, 7.216, 12.406], [0.836, 1.828, 9.824], [7.606, 4.928, 11.123], [1.871, 3.975, 7.164], [2.977, 5.74, 12.038], [6.883, 3.196, 6.2], [1.504, 5.08, 12.341], [1.751, 4.298, 15.162], [3.531, 8.483, 6.473], [3.863, 3.824, 18.431], [0.426, 2.668, 5.44], [6.58, 6.674, 13.595], [5.512, 3.273, 8.595], [0.095, 1.511, 8.427], [9.113, 6.935, 10.162], [6.517, 7.589, 14.909], [0.454, 5.862, 11.438], [1.222, 5.277, 13.909], [6.562, 4.777, 6.07], [5.045, 0.879, 11.818], [0.051, 0.511, 14.824], [8.46, 10.22, 9.453], [9.449, 0.382, 8.329], [4.343, 6.039, 6.394], [8.344, 2.953, 5.592], [6.226, 1.482, 10.964], [5.52, 2.725, 10.087], [5.117, 1.733, 17.206], [0.892, 5.282, 7.265], [4.426, 1.811, 6.353], [4.299, 2.592, 7.776], [5.72, 2.302, 5.504], [7.292, 1.553, 23.688], [0.14, 2.844, 20.039], [2.039, 0.409, 24.108], [0.203, 7.746, 19.907], [3.791, 1.559, 23.688], [3.71, 8.942, 18.363], [9.205, 0.125, 18.897], [2.036, 5.663, 24.116], [0.288, 2.812, 22.109], [9.039, 8.102, 24.057], [5.568, 6.687, 20.242], [7.92, 9.06, 18.35], [3.941, 2.634, 20.058], [5.543, 0.409, 24.111], [5.498, 4.017, 20.44], [1.956, 6.579, 20.194], [0.857, 1.118, 19.312], [7.354, 2.667, 19.96], [9.052, 1.533, 20.308], [0.286, 5.338, 22.301], [3.786, 6.813, 23.686], [2.073, 10.166, 18.628], [9.039, 9.47, 22.579], [5.541, 5.251, 18.709], [7.234, 7.894, 19.947], [8.858, 6.958, 16.628], [9.083, 5.412, 18.026], [7.351, 4.254, 18.62], [9.036, 5.661, 24.118], [0.288, 1.556, 23.689], [5.54, 9.474, 22.583], [5.625, 9.28, 20.239], [5.538, 5.665, 24.115], [2.036, 9.122, 20.422], [1.853, -0.125, 16.56], [2.036, 3.786, 20.332], [7.291, 0.088, 22.29], [5.538, 2.851, 24.063], [9.039, 2.847, 24.071], [2.038, 9.476, 22.579], [2.035, 8.104, 24.052], [0.288, 8.064, 22.099], [7.289, 6.81, 23.688], [0.288, 0.091, 22.293], [9.038, 4.22, 22.596], [7.298, 2.81, 22.11], [5.535, 8.105, 24.058], [6.599, 6.932, 17.945], [3.789, 8.065, 22.099], [9.842, 1.336, 17.312], [1.959, 5.202, 18.611], [3.714, 6.328, 18.469], [0.23, 9.14, 18.432], [5.479, 0.159, 18.573], [8.867, 6.675, 19.688], [7.293, 8.06, 22.101], [3.788, 5.337, 22.302], [3.561, 0.918, 19.126], [3.792, 0.091, 22.295], [5.538, 4.225, 22.593], [2.04, 2.85, 24.063], [7.372, 1.047, 18.559], [9.032, 4.006, 20.523], [5.861, 9.397, 16.867], [0.287, 6.812, 23.685], [3.199, 3.681, 14.678], [3.747, 7.728, 19.987], [9.037, 0.404, 24.109], [9.073, 9.186, 20.5], [7.29, 5.337, 22.302], [2.036, 4.223, 22.592], [3.79, 2.813, 22.106], [0.142, 4.021, 18.359], [7.57, 3.527, 14.92], [8.764, 3.832, 13.378], [2.806, 10.43, 12.96], [4.765, 3.759, 12.654], [8.129, 1.693, 15.054], [7.393, 8.278, 16.646], [8.555, 9.551, 15.635], [8.693, -0.061, 13.148], [0.61, 3.153, 15.212], [2.472, 2.455, 16.824], [0.847, 1.541, 16.31], [4.325, 3.176, 16.43], [2.017, 5.283, 16.418], [6.629, 5.116, 13.959], [5.194, 4.854, 16.659], [0.434, 6.503, 18.225], [5.642, 1.554, 20.194], [8.402, 4.344, 16.266], [0.378, 8.1, 15.453], [4.116, 7.418, 16.181], [7.781, 7.104, 12.557]]}, "run_times": ["melt and quench of 2 cells with the learned potential PET-MAD, 64 runs (166 atoms): 2,887 to 5,037 s each on 4 vCPUs (AMD EPYC, Intel Xeon).", "r²SCAN relaxation, 128 runs (166 atoms): 111 to 1,310 s each on 16 vCPUs (AMD EPYC, Intel Xeon).", "HSE06 single point, 4 runs (166 atoms): 377 to 458 s each on 16 vCPUs (AMD EPYC)."]}